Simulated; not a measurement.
{"what": "The least recoil energy that knocks HfF off a surface, as in sputtering and in the ion step of plasma atomic layer etching", "surface": "amorphous HfO₂ with 6.7 OH per nm², then modified (OH replaced by F: 6 in the cell, or 5.0 per nm²)", "kick": "It's given to the group HfF, led by its Hf, along the outward normal. All its atoms get the same velocity, whereas a real collision usually hits one. Of a recoil of the Hf alone, only 90% would be the motion of the group as a whole, so its threshold could be quite different.", "series": "Other records change the material, its ending, the modifier, its coverage, the kicked atoms or the angle.", "method": "Born–Oppenheimer molecular dynamics in plane-wave PAW DFT, with r²SCAN in VASP, a cutoff of 400 eV and no dipole correction. It has Γ alone, Gaussian smearing of 0.08 eV, whose free energy it follows, and the PAW files F, H, Hf_pv and O.", "search": "The kicked atoms are given one common velocity, and the rest start still, at 0 K. Velocity Verlet moves them on VASP's forces, with no thermostat and a time step that keeps each move under about 0.1 Å. As bonds stretch, the electrons are solved again from spin-polarised starts, and a lower state is taken. A trial near the threshold then goes back to about where that state became the lower. The energy that it still gains is added to the outward motion of the kicked atoms and their ligands. A trial ends once the leading atom has turned back, or has come clear, with whatever it carries, by 2.5 Å more than the covalent radii's sum and at least 4 Å, or by 0.8 Å less once it's over the whole slab and pulled by under 0.2 eV/Å. One that does neither in 1.6 ps or 700 steps, or that nears the slab's next image, counts as not leaving. One that is clear counts as leaving if it has energy to spare. That is its kinetic energy along the normal, less the binding that remains and the numerical drift of the total energy, of which a hot molecule, or one with atoms that weren't kicked, is charged only its rise's share. The binding comes from the slab and the fragment calculated apart, each neutral and as it stands. Kicks are tried until one that takes it off and one that doesn't lie within 6%. That assumes that a stronger kick never does less, which can fail where the atom runs into others or can take them with it. Where that seemed likely, a weaker kick was tried too.", "limits": "This is one site and one direction, and counts only the first flight. What leaves is taken to be neutral, and the electrons stay in their lowest state that was found. Their total spin is free to change, which a real flight may be too quick for, and would then cost more. There are no vibrations, which would spread the threshold, and no spin–orbit coupling, which would lower it for a heavy open-shell atom. It isn't the ion energy at which sputtering begins, since an ion passes on only part of its energy, and that has to be turned outwards.", "check_against_measurements": "Three thresholds in r²SCAN were checked against electron-beam damage. A threshold's largest part is the energy to free an atom, which was checked by 24 elements' cohesive energies, without zero-point or spin–orbit terms. In r²SCAN those are a mean of 0.36 eV (6%) off, and the differences between elements 0.51 eV (25%), of which 94% have the right sign. The three thresholds meet the marks that were set beforehand, and those differences miss theirs, of 20%. Neither check has a surface of this sort, so it's unchecked.", "slab": "Hf₂₈F₆H₈O₅₇, over 119 Å². The slab was cut from a glass that the learned potential PET-MAD-S 1.6 quenched from the melt, and that r²SCAN+rVV10 relaxed to zero stress. Its lower part is held, and carries three split water molecules. That potential placed the water, and annealed the slab, and r²SCAN+rVV10 then chose among several forms. Of the surface before its modification: This is one patch of 1.2 nm² of one glass, whose sites differ from each other and from other patches'. The modified layer is the lowest, in r²SCAN+rVV10 in our DFT code, of those that learned potentials proposed after 6,683 trial structures. A plasma leaves a layer that is less ordered, and often thicker. Its lattice is r²SCAN+rVV10's, from our DFT code. Its free atoms were relaxed in r²SCAN in VASP, to a largest force of 0.04 eV/Å.", "threshold_in_r²SCAN": {"eV": 16.6, "between_eV": [16.43, 17.33], "found": "where the spare energy vanishes, by interpolation", "the_Hf_leaves_just_above_it_as": "HfF₂O(OH)"}, "the_kicked_atoms": {"about": "In r²SCAN, before the kick. Bonds are judged by distance, up to 1.25 times the covalent radii's sum, but none is counted between a compound's cations, and only one for an H on a non-metal. Bader's charges scatter by about 0.1 e between like atoms.", "kicked_mass_Da": 197.5, "depth_of_the_Hf_under_the_highest_atom_Å": 1.91, "bonds_to_the_rest_Å": {"Hf–O": [1.96, 2.09, 2.12], "Hf–F": [2.11, 2.17]}, "bonds_within_the_group_Å": {"Hf–F": [1.92]}, "Bader_charges_e": {"the_kicked_Hf": 2.69, "the_whole_group": 1.99, "mean_of_the_atoms_that_hold_it": {"F": -0.76, "O": -1.27}}, "the_slab's_gap_on_these_k_points_eV": 4.33}, "frozen_removal_energy": {"about": "The energy to take the kicked atoms far away with every atom frozen, theirs and the slab's, as single points on the r²SCAN structure. The slab and the free atoms are each neutral, and each the lowest that a few starting spins led to. The other methods start from r²SCAN's electronic states, and only rVV10 has long-range dispersion. Nothing relaxes, so it's more than a desorption energy.", "eV": {"r²SCAN": 20.32, "r²SCAN+rVV10": 20.59, "PBEsol": 20.1, "RPBE": 18.09, "HSE06": 20.49}, "the_methods": "agree that it costs energy", "spread_eV": 2.5, "spread_%_of_r²SCAN's": 12.3, "moments_in_r²SCAN_μB": {"free HfF": 1, "the slab that is left": 3.0}}, "trials_in_r²SCAN": [{"kick_eV": 16.43, "outcome": "HfF₂O(OH) comes clear, but would fall back", "after_fs": 279, "steps_calculated": 188, "highest_rise_of_the_group's_centre_Å": 4.14, "kinetic_energy_along_the_normal_eV": 0.82, "binding_that_remains_eV": 0.91, "spare_eV": -0.17, "gained_by_changes_of_spin_state_eV": 0.03, "drift_of_the_total_energy_%_of_the_kick": 2.1}, {"kick_eV": 17.33, "outcome": "HfF₂O(OH) leaves", "after_fs": 243, "steps_calculated": 164, "highest_rise_of_the_group's_centre_Å": 4.25, "kinetic_energy_along_the_normal_eV": 1.51, "binding_that_remains_eV": 0.6, "spare_eV": 0.84, "gained_by_changes_of_spin_state_eV": 0.02, "drift_of_the_total_energy_%_of_the_kick": 1.4}, {"kick_eV": 21.9, "outcome": "HfF₂O(OH) leaves", "after_fs": 163, "steps_calculated": 116, "highest_rise_of_the_group's_centre_Å": 4.14, "kinetic_energy_along_the_normal_eV": 4.59, "binding_that_remains_eV": 0.89, "spare_eV": 3.54, "gained_by_changes_of_spin_state_eV": 0.03, "drift_of_the_total_energy_%_of_the_kick": 1.9}, {"kick_eV": 28.75, "outcome": "HfF₂O(OH) leaves", "after_fs": 121, "steps_calculated": 96, "highest_rise_of_the_group's_centre_Å": 3.93, "kinetic_energy_along_the_normal_eV": 8.53, "binding_that_remains_eV": 0.35, "spare_eV": 8.01, "gained_by_changes_of_spin_state_eV": 0.02, "drift_of_the_total_energy_%_of_the_kick": 1.3}], "the_slowest_flight_that_left": {"about": "In r²SCAN, after the kick of 17.33 eV. The rise, the kinetic energy and the pull are along the normal, for the centre of mass of the kicked atoms with any ligands that hung on them, less any that have broken away. Their moment is that within the PAW spheres, which hold only part of it.", "columns": ["fs", "rise_Å", "kinetic_energy_eV", "the_cell's_potential_energy_eV", "pull_back_eV_per_Å", "moment_μB"], "rows": [[13.3, 0.54, 15.54, 1.59, 5.73, 0.0], [26.8, 1.03, 12.04, 4.19, 8.08, 0.0], [41.8, 1.5, 7.98, 6.81, 9.14, 0.0], [64.3, 2.02, 3.73, 9.22, 5.5, 0.0], [94.3, 2.51, 2.06, 11.85, 2.14, 0.0], [130.3, 3.0, 1.88, 12.04, 1.63, 0.0], [170.8, 3.51, 1.74, 12.26, 0.39, 0.0], [218.8, 4.01, 1.2, 12.48, -0.99, 0.01]], "hardest_pull_eV_per_Å": 9.14, "at_a_rise_of_Å": 1.54, "as_HfF₂O(OH)_comes_clear": {"angle_from_the_normal_deg": 17, "kinetic_energy_of_its_sideways_motion_eV": 0.14, "kinetic_energy_of_its_rotation_and_vibration_eV": 1.37, "kinetic_energy_of_the_slab_eV": 1.76, "largest_move_of_an_atom_of_the_slab_Å": 1.24}}, "tests_of_the_method": {"The frozen removal energy in r²SCAN on a shifted 2×2 mesh": {"eV": 20.32, "difference_eV": 0.0, "difference_%": 0.0}, "The frozen removal energy in r²SCAN with harder or semicore PAW files at 600 eV": {"eV": 20.15, "difference_eV": -0.17, "difference_%": -0.8}}, "structure": {"about": "In Å, with atoms counted from 0.", "cell": [[11.045, 0.0, 0.0], [-0.301, 10.819, 0.0], [0.0, 0.0, 27.0]], "symbols": ["O", "O", "O", "Hf", "Hf", "O", "O", "O", "Hf", "O", "Hf", "Hf", "O", "O", "O", "O", "O", "Hf", "O", "Hf", "Hf", "O", "O", "O", "O", "O", "O", "Hf", "O", "O", "Hf", "O", "Hf", "Hf", "O", "Hf", "O", "O", "O", "Hf", "O", "H", "H", "O", "H", "H", "O", "H", "H", "O", "Hf", "O", "O", "O", "O", "O", "Hf", "Hf", "O", "O", "Hf", "O", "O", "Hf", "O", "O", "O", "O", "Hf", "O", "Hf", "O", "Hf", "O", "O", "O", "O", "Hf", "Hf", "Hf", "Hf", "O", "O", "O", "Hf", "O", "Hf", "O", "O", "O", "F", "F", "F", "F", "H", "F", "O", "H", "F"], "positions": [[4.261, 1.958, 4.916], [9.528, 8.735, 4.066], [10.165, 4.413, 4.75], [1.026, 4.792, 4.981], [-0.088, 9.996, 4.558], [4.146, 7.474, 2.655], [6.901, 8.256, 4.61], [1.971, 3.436, 3.627], [3.057, 7.979, 4.209], [5.046, 4.194, 6.951], [2.333, 1.742, 4.914], [5.618, 2.347, 6.356], [9.872, 0.572, 5.287], [7.57, 2.533, 5.751], [1.544, 9.102, 3.87], [0.983, 5.385, 6.872], [2.018, 6.307, 4.3], [8.725, 8.243, 5.782], [9.403, 6.454, 6.39], [8.717, 4.309, 6.109], [5.617, 9.168, 6.042], [10.53, 9.066, 6.431], [4.279, 2.08, 8.061], [5.564, 0.263, 6.567], [1.72, 0.124, 5.932], [3.958, 7.954, 6.117], [6.887, 7.56, 6.973], [8.797, 1.012, 6.78], [7.66, 9.826, 6.836], [9.74, 2.813, 7.216], [-0.152, 6.857, 7.828], [7.726, 4.499, 7.956], [0.732, 10.249, 7.7], [0.517, 3.438, 7.92], [1.548, 3.061, 6.13], [6.206, 5.764, 7.69], [1.466, 8.172, 7.661], [6.846, 1.814, 8.203], [5.192, 9.052, 8.168], [3.387, 7.977, 8.179], [6.962, 5.309, 5.578], [6.879, 6.044, 4.958], [6.892, 8.544, 3.691], [1.034, 0.885, 3.479], [0.503, 1.544, 3.021], [2.618, 3.776, 3.006], [4.565, 9.685, 4.312], [4.377, 10.627, 4.22], [3.936, 6.808, 2.0], [4.203, 6.125, 8.369], [4.121, 3.963, 8.897], [9.336, 8.11, 8.721], [10.047, 0.171, 8.221], [10.32, 5.039, 8.63], [5.96, 4.485, 9.739], [2.832, 10.212, 8.543], [5.168, 0.317, 8.627], [7.326, 8.742, 8.746], [1.036, 1.486, 8.363], [3.919, 2.916, 10.75], [7.566, 3.058, 9.533], [0.023, 3.141, 10.215], [0.295, 6.941, 9.967], [4.187, 5.146, 13.06], [6.682, 6.939, 9.401], [0.468, 9.853, 9.804], [4.467, 0.238, 10.6], [6.646, 10.524, 9.465], [10.854, 1.039, 10.014], [8.395, 4.326, 10.927], [10.243, 5.16, 10.613], [8.93, 1.676, 10.136], [2.332, 10.249, 10.612], [2.146, 4.021, 9.13], [6.63, 1.959, 10.955], [7.884, 8.942, 10.775], [2.851, 8.104, 10.154], [9.884, 8.525, 10.694], [7.105, 5.897, 11.011], [7.934, 0.176, 11.12], [4.966, 1.667, 11.976], [1.683, 1.256, 11.08], [9.641, 10.534, 11.386], [0.775, 5.074, 11.794], [1.937, 3.419, 11.103], [8.999, 6.692, 11.247], [1.881, 6.932, 11.47], [5.853, 5.993, 12.471], [3.188, 5.404, 11.247], [2.847, 6.763, 13.308], [0.082, 7.93, 12.258], [4.264, 5.289, 14.969], [3.886, 0.693, 13.26], [2.183, 9.15, 12.263], [2.754, 7.276, 14.118], [5.281, 3.349, 13.141], [6.592, 0.256, 12.712], [6.357, -0.418, 13.361], [2.722, 3.542, 13.045]], "held_atoms": [0, 1, 2, 3, 4, 5, 6, 7, 8, 9, 10, 11, 12, 13, 14, 15, 16, 17, 18, 19, 20, 21, 22, 23, 24, 25, 26, 27, 28, 29, 30, 31, 32, 33, 34, 35, 36, 37, 38, 39, 40, 41, 42, 43, 44, 45, 46, 47, 48], "kicked_atoms": [63, 91], "direction_of_the_kick": [0, 0, 1], "moves_of_over_0.2_Å_by_the_end_of_the_trial_at_17.33_eV": {"O 59": [0.01, -0.13, 0.48], "Hf 60": [-0.12, -0.12, 0.13], "Hf 63": [0.49, 0.15, 4.35], "Hf 72": [0.03, 0.09, 0.23], "O 73": [0.06, -0.28, -0.05], "O 74": [-0.17, -0.2, 0.05], "Hf 80": [0.0, -0.32, 0.28], "O 83": [-0.17, -0.14, 0.27], "Hf 86": [-0.14, 0.18, -0.11], "O 87": [-0.5, 0.04, 3.24], "O 88": [-0.47, 0.04, -0.3], "O 89": [1.45, 0.15, 4.9], "F 91": [1.72, -1.28, 3.33], "F 92": [-0.38, -0.43, -0.19], "H 94": [0.98, 0.41, 4.01], "F 95": [0.38, -0.96, 0.68], "O 96": [-0.06, -0.41, 0.03], "H 97": [0.13, -0.49, -0.02], "F 98": [0.12, 0.94, 4.28]}}, "run_times": ["r²SCAN relaxation in VASP (99 atoms): 614 s on 16 vCPUs (Intel Xeon).", "single point in VASP (r²SCAN), 10 runs (93 to 99 atoms): 136 to 3,298 s each on 16 vCPUs (AMD EPYC, Intel Xeon).", "single points of a free atom or molecule in VASP, in several spin states (r²SCAN), 6 runs (2 to 6 atoms): 141 to 346 s each on 16 vCPUs (AMD EPYC, Intel Xeon).", "a leg of a r²SCAN trajectory in VASP, 21 runs (99 atoms): 2,001 to 6,077 s each on 16 vCPUs (AMD EPYC, Intel Xeon).", "single points in VASP (r²SCAN, r²SCAN+rVV10, PBEsol, RPBE), 2 runs (97 to 99 atoms): 373 to 1,660 s each on 16 vCPUs (AMD EPYC, Intel Xeon).", "single points of a free atom or molecule in VASP, in several spin states (r²SCAN, r²SCAN+rVV10, PBEsol, RPBE) (2 atoms): 199 s on 16 vCPUs (Intel Xeon).", "r²SCAN single point in VASP, with Bader's charges by critic2 (99 atoms): 174 s on 16 vCPUs (AMD EPYC).", "single points in VASP (r²SCAN, HSE06), 2 runs (97 to 99 atoms): 1,260 to 3,487 s each on 16 vCPUs (AMD EPYC).", "single points of a free atom or molecule in VASP, in several spin states (r²SCAN, HSE06) (2 atoms): 191 s on 16 vCPUs (AMD EPYC)."]}